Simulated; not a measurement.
{"formula": "CeY2NpO8", "space_group": "Pmmm", "property": "magnetic ground state among collinear orders", "method": {"name": "r²SCAN", "program": "dft", "known_error": "On compounds of Ce, Yb and the actinides in our tests, it told rightly whether a magnet has a net moment or is an antiferromagnet in 29 of 41, and gave moments to 30 of 43 that have no magnetic order."}, "notes": ["The moments are spins alone, and a site's is that within a sphere whose radius is about 0.4 of its atom's shortest bond.", "A label such as O2 counts that element's sites, in the structure's order.", "The values with spin–orbit coupling rest on a further run, with no atom moved and the spins started along c. All the others leave it out. A small change in an actinide's spin doesn't show that the coupling matters little.", "A partly filled 5f shell has several states in r²SCAN, and a calculation can end in one that is up to 0.1 eV per atom above the lowest, with another gap and another ranking of the magnetic orders.", "The moments on neptunium are the spins alone, without the orbital moment, which opposes the spin and is usually as large or larger. The real moments on neptunium, and their order, may be quite different, or they may vanish.", "r²SCAN puts the filled 5f levels of neptunium too high and the empty ones too low, so the real gap may be much wider than r²SCAN's, as it was by 1.5 to 2 eV in our tests of three dioxides.", "With spin–orbit coupling a gap in r²SCAN is usually too narrow, so it needn't be nearer the real one than the gap without."], "caution": "Some of these results are doubtful; see the notes after them.", "structure": {"cell": {"a": 3.812, "b": 5.334, "c": 7.482}, "sites": [["Ce", "1a", 0, 0, 0], ["Y", "2t", 0.5, 0.5, 0.2525], ["Np", "1c", 0, 0, 0.5], ["O", "2o", 0.5, 0.2482, 0], ["O", "2p", 0.5, 0.2302, 0.5], ["O", "4u", 0, 0.2401, 0.2703]], "relaxed_in": "r²SCAN", "starting_structure": "a calculated one from the Alexandria database"}, "values": {"magnetic_order": "ferromagnetic", "kind_of_order_is_decided_in_this_method": false, "net_moment_μB_per_formula_unit": 1.0, "magnetisation_T": 0.077, "site_moments_μB": {"Np": 1.09, "O2": -0.03, "O3": -0.05}, "with_spin_orbit": {"sizes_of_spin_moments_μB": {"Np": 1.0}, "net_spin_moment_μB_per_formula_unit": 0.96}, "without_it_on_the_same_k_points": {"sizes_of_spin_moments_μB": {"Np": 1.09}, "net_spin_moment_μB_per_formula_unit": 1.0}, "list_of_orders": [{"order": "spins opposed in none of the Np–Np pairs at 3.81 Å, all at 5.33 Å and none at 7.48 Å", "energy_meV_per_magnetic_atom": -0.2}, {"order": "spins opposed in none of the Np–Np pairs at 3.81 Å, all at 5.33 Å and all at 7.48 Å", "energy_meV_per_magnetic_atom": -0.1}, {"order": "spins opposed in none of the Np–Np pairs at 3.81 Å, none at 5.33 Å and all at 7.48 Å", "energy_meV_per_magnetic_atom": 0.0}, {"order": "parallel spins", "energy_meV_per_magnetic_atom": 0}, {"order": "spins opposed in all of the Np–Np pairs at 3.81 Å, none at 5.33 Å and all at 7.48 Å (0.9 μB on Np)", "energy_meV_per_magnetic_atom": 34}]}, "ground_state": {"method": "r²SCAN", "program": "dft", "energy_above_hull_meV_per_atom": 10}, "notes_on_the_results": {"notes": ["By their coarse meshes of k-points, the list's energies can be several meV off.", "The magnetic order is undecided, since the lowest states are too close to rank with confidence. One of them has opposed spins and no net moment, and the values are for another.", "No state is clearly lower than this one, of those found from ten collinear starts. The list's distances and energies, per Np, are from rougher runs with fewer k-points, on the structure relaxed from parallel spins. With the full k-points, and relaxed only where that promised a gain, the best other state lies 0.2 meV per Np lower. That is so slight that parallel spins are shown by convention. The gap depends on the order: in r²SCAN and on the same k-points, another state, with opposed spins and no net moment, has a gap that is 0.09 eV wider. The list leaves out further states, from +24 up."]}}